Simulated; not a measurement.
{"formula": "C10H6Br2Cl2CuF2N2", "space_group": "P2_1/c", "property": "orbital make-up of the electronic states", "method": {"name": "r²SCAN+rVV10, with Löwdin's projections of the states", "program": "our DFT code", "known_error": "In our tests on 61 crystals, our DFT code and VASP agreed within 0.05 eV on a centre and 1 point on a share nine times in ten, but another choice of orbitals often changes a share by 10 to 60% of itself, and typically moves a centre by 0.1 eV, or by 0.3 for an early metal's d and 0.7 for a metal's p."}, "notes": ["Our DFT code projects the states on free atoms' orbitals, made orthogonal by Löwdin's method, and our own script averages over energy, so counts and shares are approximate.", "A shell's centre is the mean energy of the middle 80% of its filled states, over all its element's atoms, and its marks are the means around their 10% and 90% points. Its count includes its share of the bonds, so a formally empty shell has one too.", "Energies are from the valence-band top, and states are counted down to −12 eV. A shell may have gaps between its marks, so its centre is a mean and needn't be a level. Weight in a distant band can pull a mark far out, and the centre too.", "The shares of the highest filled and the lowest empty state are means over any states that are degenerate with them. Those within 0.3 eV can differ, since a flatter band nearby can outweigh that state.", "The rest of the states lies in shells that aren't named, such as most elements' outer s, or in no orbital, as between the atoms. Most metals' empty p shells aren't projected on, so their neighbours' counts and shares take in part of that weight.", "These states are calculated without spin–orbit coupling, which would split Br 4p.", "The remaining notes are on the crystal's structure and ground state.", "r²SCAN binds monovalent Cu in halides too weakly against divalent Cu and the metal, by 0.3 to 0.5 eV for each Cu atom in our tests against measurement. So it makes the real CuCl, CuBr and CuI unstable, and halides with less Cu too stable.", "Without a U, the gap in r²SCAN+rVV10 of a compound with moments on an open d shell can be several times too narrow.", "r²SCAN+rVV10 can choose the wrong magnetic order, or give one to a crystal that really has none."], "caution": "Some of these results are doubtful; see the notes after them.", "values": {"filled_shells": {"Cu 3d": {"electrons_per_atom": 9.3, "centre_eV": -2.42, "lower_mark_eV": -4.2, "upper_mark_eV": -0.9}, "C 2p": {"electrons_per_atom": 2.5, "centre_eV": -5.6, "lower_mark_eV": -9.5, "upper_mark_eV": -1.8}, "N 2p": {"electrons_per_atom": 3.4, "centre_eV": -5.54, "lower_mark_eV": -10.1, "upper_mark_eV": -2.1}, "H 1s": {"electrons_per_atom": 0.6, "centre_eV": -6.42, "lower_mark_eV": -9.2, "upper_mark_eV": -3.9}, "Br 4p": {"electrons_per_atom": 5.0, "centre_eV": -2.88, "lower_mark_eV": -6.1, "upper_mark_eV": -1.1}, "Cl 3p": {"electrons_per_atom": 5.6, "centre_eV": -1.64, "lower_mark_eV": -3.6, "upper_mark_eV": -0.8}, "F 2p": {"electrons_per_atom": 5.2, "centre_eV": -6.53, "lower_mark_eV": -9.5, "upper_mark_eV": -3.6}}, "shares_within_0.3_eV_of_the_valence_band_top_percent": {"Cl 3p": 41, "Cu 3d": 28, "N 2p": 17, "C 2p": 4, "Br 4p": 2, "H 1s": 1, "F 2p": 1, "the rest": 7}, "shares_within_0.3_eV_of_the_conduction_band_bottom_percent": {"Cu 3d": 51, "Cl 3p": 25, "N 2p": 12, "C 2p": 3, "Br 4p": 1, "H 1s": 1, "the rest": 7}, "shares_of_the_highest_filled_state_percent": {"Cl 3p": 39, "Cu 3d": 28, "N 2p": 18, "C 2p": 5, "Br 4p": 1, "H 1s": 1, "F 2p": 1, "the rest": 7}, "shares_of_the_lowest_empty_state_percent": {"Cu 3d": 50, "Cl 3p": 25, "N 2p": 12, "C 2p": 3, "Br 4p": 1, "H 1s": 1, "the rest": 7}, "other_spins_edge_below_the_valence_band_top_eV": 0.66, "other_spins_edge_above_the_conduction_band_bottom_eV": 1.12, "top_and_bottom_have_opposite_spins": true}, "structure": {"cell": {"a": 5.886, "b": 11.82, "c": 9.817, "beta": 104.26}, "sites": [["Cu", "2a", 0, 0, 0], ["C", "4e", -0.0021, 0.2285, 0.0956], ["C", "4e", 0.0502, 0.1573, 0.6141], ["C", "4e", 0.2205, 0.1132, 0.5533], ["C", "4e", 0.2617, 0.2014, 0.9597], ["C", "4e", 0.3269, 0.1863, 0.4781], ["N", "4e", 0.0962, 0.1606, 0.0184], ["H", "4e", 0.0395, 0.6055, 0.8242], ["H", "4e", 0.274, 0.0255, 0.5664], ["H", "4e", 0.3477, 0.1436, 0.9025], ["Br", "4e", 0.2153, 0.6586, 0.3151], ["Cl", "4e", 0.3129, 0.5413, 0.6797], ["F", "4e", 0.5015, 0.15, 0.4243]], "relaxed_in": "r²SCAN+rVV10", "starting_structure": "a measured one from the Crystallography Open Database"}, "ground_state": {"method": "r²SCAN+rVV10", "program": "our DFT code", "energy_above_hull_meV_per_atom": 288, "magnetic_order": "ferromagnetic", "kind_of_order_is_decided_in_this_method": false}, "notes_on_the_results": {"notes": ["What a shell has below the lowest energy that is counted, as in the 2s bands of N, O and F, is left out, so its count can be short. That limit may run through a band here, so the marks and centres of N 2p may depend on it.", "The remaining notes are on the crystal's structure and ground state.", "Its cell's c ends 6% shorter than in the measured structure from which it began. The calculation leaves out thermal and zero-point expansion.", "The magnetic order is undecided, since the lowest states are too close to rank with confidence."]}, "run_times": {"this_property": ["Our DFT code, r²SCAN+rVV10 single point with density of states (50 atoms, 45 k-points, 300-point k-mesh for the density of states, spin-polarised): 2.6 min on 16 vCPUs (AMD EPYC)."]}}